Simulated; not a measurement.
{"formula": "Cu2InF6", "space_group": "P-1", "property": "magnetic ground state among collinear orders", "method": {"name": "r²SCAN+U (U = 3 eV on Cu)", "program": "dft", "known_error": "It can choose the wrong order, or give one to a crystal that really has none, and on three antiferromagnets of divalent Cu in our tests, r²SCAN with a U made the strongest coupling 1.3 to 1.9 times the measured one. Its competing phases and elements may have used any of our builds. Put on one zero, their energies agreed within 0.13 meV per atom in nine of ten, but about one magnetic run in fifty ended in another state."}, "notes": ["The moments are spins alone, and a site's is that within a sphere whose radius is about 0.4 of its atom's shortest bond.", "A label such as Cu1 counts that element's sites, in the structure's order.", "In our tests on five chlorides and bromides, the gap in r²SCAN with a U was up to 1.5 eV too narrow. We have tested no fluoride, whose gap may be several eV too narrow.", "With a U, an order of the d orbitals can distort a crystal far more than it really does."], "caution": "Some of these results are doubtful; see the notes after them.", "values": {"magnetic_order": "ferromagnetic", "kind_of_order_is_decided_in_this_method": false, "net_moment_μB_per_formula_unit": 1.0, "magnetisation_T": 0.1, "site_moments_μB": {"Cu1": 0.15, "Cu2": 0.66, "F5": 0.04, "F3": 0.03, "F6": 0.07}}, "structure": {"cell": {"a": 5.713, "b": 5.819, "c": 7.983, "alpha": 109.36, "beta": 93.84, "gamma": 108.88}, "sites": [["Cu", "2i", 0.2433, 0.6204, 0.1845], ["Cu", "2i", 0.3911, 0.7028, 0.6744], ["In", "1a", 0, 0, 0], ["In", "1b", 0, 0, 0.5], ["F", "2i", 0.0109, 0.1152, 0.7784], ["F", "2i", 0.0999, 0.6815, 0.8714], ["F", "2i", 0.1824, 0.7365, 0.4809], ["F", "2i", 0.3211, 0.3284, 0.5448], ["F", "2i", 0.356, 0.2898, 0.1378], ["F", "2i", 0.4867, 0.0655, 0.7881]], "relaxed_in": "r²SCAN+U (U = 3 eV on Cu)", "starting_structure": "a calculated one from the Alexandria database"}, "ground_state": {"method": "r²SCAN+U", "program": "dft", "energy_above_hull_meV_per_atom": 89}, "notes_on_the_results": {"notes": ["By their coarse meshes of k-points, the list's energies can be several meV off.", "The runs in the list of orders had another structure, spin state or filling of the orbitals than the ground state, so their energies don't measure the coupling of its spins.", "The crystal's relaxation began in space group C2/m with 9 atoms in the primitive cell, and didn't keep that symmetry.", "The lowest calculated mixture of competing phases rests on the fitted energy of Cu, with which that metal's compounds are usually off by 0.1 eV for each of its atoms, and seldom by over 0.3. Alloys and other metal-rich compounds of Cu are left out in r²SCAN+U, and one of them might lower the mixture.", "The magnetic order is undecided, since the lowest states are too close to rank with confidence. One of them has opposed spins and no net moment, and the values are for another.", "This is the lowest state found from 26 collinear starts. The list's distances and energies, per magnetic atom, are from rougher runs with fewer k-points, on one structure from earlier in the search, far from the final one. With the two compared states relaxed and with the full k-points, the best other state (spins opposed in half of the Cu–Cu pairs at 3.99 Å) lies within 0.1 meV per magnetic atom of it. The gap depends on the order: in r²SCAN+U and on the same k-points, another state, with opposed spins and no net moment, has a gap that is 0.06 eV wider. The list leaves out further states, from −20 up. In the list, the states at −46, −25 and 0 are metals. The atoms that count as magnetic here are half of the Cu.", "Parallel spins gain 285 meV per magnetic atom by a distortion that changes the crystal's symmetry, to which an opposed order led, and the comparison allows for that.", "The electrons with a U may settle in several states, and this is the lowest that a search found in this cell. The orbitals with a U have less symmetry than the starting structure, and the atoms were free to follow."]}}